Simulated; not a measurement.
{"material": "P6/mmm ZrB₂(10-11) on I4₁md NbAs(001)", "family": "joints between two conductors", "design": {"substrate": "NbAs", "film": "ZrB2", "fit": 1}, "method": "One abrupt interface between two stoichiometric slabs in vacuum, at 0 K, with the film strained to the substrate. Indices are on the axes of each space group's standard setting. Each crystal was relaxed beforehand in r²SCAN+rVV10 in VASP. The learned potential PET-MAD ranked its faces and endings, and with D3 chose the arrangement, and but for magnetic metals and some other magnets set the film's thinning and inner displacements and each slab's far face, which DFT holds as they are. On earlier builds of our DFT code (PAW, 480 eV, dipole correction), r²SCAN+rVV10 first relaxed up to 6 Å on each side of the interface, and the same atoms of each slab alone, for up to three pairs of endings. The reported pair is the one that then had the highest work of separation less the cost of its two cuts, which is the potential's less what the bare slabs gain in DFT. The (001) of NbAs is cut with its metal outermost. Wherever its bare slab's outer plane isn't yet wholly of As, the method starts that slab again with its outer bilayer slid and turned over, so that each Nb lies over an atom of As in the next bilayer, and each As over one of Nb. The film is then joined to the substrate again. PET-MAD, with D3, tries 48 placings of the two relaxed slabs as rigid bodies, and r²SCAN+rVV10 relaxes the best. That cell ends 0.42 J/m² above the first, so the first is reported. In the reported joined cell, NbAs's outer plane is still wholly of Nb. The other bare slab is the search's own, and may not be its lowest.", "check_against_measurements": {"summary": "The works were compared with published values for 30 pairs. The 6 pairs of solid elements, whose values rest on estimated surface energies, were 0.27 J/m² off (root mean square), but the 24 of a metal on a carbide, nitride or boride, mostly measured as liquid drops and then raised by 28% (the median by which the solid metals' calculated surface energies exceed their liquids' measured surface tensions), were 1.3 J/m² too high on average, and their differences hardly beat predicting none (1.15 against 1.26 J/m²). The work functions of 41 faces, nearly all of elements, were 0.31 eV off, and 0.11 eV too low on average. Works between other compounds, and the distance, are unchecked. About a fifth of the library was added after this comparison: most of its magnets, ordered alloys and semimetals, every crystal of over 24 atoms, and those with Pr, Nd or a noble gas.", "properties": {"work of separation": {"bar": "missed, with an error in a change of 1.18 J/m², against a bar of 0.45 and 1.44 for predicting no change", "least_change_taken_as_resolved": "1.45 J/m²"}, "contact potential": {"bar": "missed, with an error in a change of 0.41 eV, against a bar of 0.30 and 0.82 for predicting no change", "least_change_taken_as_resolved": "0.45 eV"}}}, "warnings": ["Nothing tests how far the two crystals would react in time, or whether this interface could be grown. Other faces, endings or oxygen contents can give very different values."], "caution": "Some of these results are doubtful; see the notes after them.", "substrate": {"formula": "NbAs", "space_group": "I4_1md", "lattice_lengths_A": [3.454, 3.454, 11.718], "face": "(001)", "cells_in_the_ending": 1, "outer_planes_before_relaxing": "Nb, As at 1.0 Å, Nb at 2.9 Å", "on_the_relaxed_bare_face": "each element's outermost atom lies at a depth of 0.0 Å for As and 1.0 Å for Nb", "bare_work_function_eV": 4.45}, "film": {"formula": "ZrB2", "space_group": "P6/mmm", "lattice_lengths_A": [3.165, 3.165, 3.547], "face": "(10-11)", "cells_in_the_ending": 1, "outer_planes_before_relaxing": "B, Zr at 0.4 Å, B at 0.7 Å, B at 2.2 Å", "on_the_relaxed_bare_face": "each element's outermost atom lies at a depth of 0.0 Å for B and 0.2 Å for Zr", "note": "The lattice lengths are the unstrained crystal's, and the bare levels the strained film's.", "bare_work_function_eV": 4.23}, "fit": "5 cells of ZrB₂(10-11) on 6 of NbAs(001), with [2-1-1-3] along [1-10], in 71.6 Å² and 138 atoms; the film is strained by +3.4% and −2.4% in the plane and +0.1% along its normal", "values": {"work_of_separation_J_per_m2": 2.11, "shortest_distance_across_A": 2.16, "contact_potential_eV": -0.23}, "standard_errors": {}, "definitions": {"work_of_separation_J_per_m2": "The energy to part the interface into two relaxed slabs, with the film still strained.", "shortest_distance_across_A": "The shortest distance between an atom of the substrate and one of the film.", "contact_potential_eV": "The film's work function less the substrate's, on the bare faces that join."}, "search": ["the learned potential PET-MAD, with D3's dispersion, relaxed 32 placings, and has a work of separation of 4.49 J/m² for this one, against its own bare slabs", "NbAs ends, before relaxing and in one cell of its face, in Nb, As at 1.0 Å, Nb at 2.9 Å", "ZrB₂ ends, before relaxing and in one cell of its face, in B, Zr at 0.4 Å, B at 0.7 Å, B at 2.2 Å"], "other_endings": [], "bonding": "shortest distance across 2.16 Å (B–Nb, the film's atom first); contacts within 1.17 times their covalent radii and 0.7 Å of both atoms' shortest: B–Nb 18.2 per nm² at 2.16–2.90 Å, Zr–Nb 8.4 per nm² at 2.68–3.10 Å, Zr–As 4.2 per nm² at 3.17–3.40 Å", "structure": {"cell_A": [[3.454, 3.454, 0.0], [-10.361, 10.361, 0.0], [0.0, 0.0, 36.0]], "symbols": "As Nb As Nb As Nb As Nb As Nb As Nb As Nb As Nb As Nb As Nb As Nb As Nb As Nb As Nb As Nb As Nb As Nb As Nb As Nb As Nb As Nb As Nb As Nb As Nb B Zr B B Zr B B Zr B B Zr B B Zr B B Zr B B Zr B B Zr B B Zr B B Zr B B Zr B B Zr B B Zr B B Zr B B Zr B B Zr B B Zr B B Zr B B Zr B B Zr B B Zr B B Zr B B Zr B B Zr B B Zr B B Zr B B Zr B B Zr B B Zr B B Zr B", "substrate_atoms": 48, "positions_from_the_learned_potential_A": [[-5.18, 8.63, 6.51], [-3.45, 10.35, 7.44], [-6.91, 8.63, 9.44], [-5.18, 6.9, 10.41], [-6.9, 6.93, 12.34], [-5.16, 8.66, 13.3], [-4.98, 10.44, 15.25], [-3.41, 8.59, 16.14], [-5.18, 12.08, 6.51], [-6.91, 10.35, 7.44], [-6.91, 12.08, 9.44], [-5.18, 10.36, 10.41], [-6.92, 10.37, 12.38], [-5.18, 12.09, 13.29], [-8.8, 10.23, 15.31], [-6.73, 8.78, 16.11], [-1.73, 5.17, 6.51], [0.0, 6.9, 7.44], [-3.45, 5.17, 9.44], [-1.73, 3.45, 10.41], [0.02, 6.88, 12.36], [-1.71, 5.16, 13.27], [-1.79, 6.89, 15.13], [0.02, 5.53, 16.33], [-1.73, 8.63, 6.51], [-3.45, 6.9, 7.44], [-3.45, 8.63, 9.44], [-1.73, 6.9, 10.41], [-3.44, 6.94, 12.35], [-5.15, 5.22, 13.28], [-5.19, 6.94, 15.25], [-3.51, 5.15, 15.93], [-8.64, 12.08, 6.51], [-6.91, 13.81, 7.44], [0.0, 1.72, 9.44], [-8.63, 10.36, 10.41], [3.42, 3.44, 12.39], [1.68, 1.7, 13.4], [1.55, 3.39, 15.43], [-7.0, 11.85, 16.11], [1.72, 5.17, 6.51], [0.0, 3.45, 7.44], [0.0, 5.17, 9.44], [1.73, 3.45, 10.41], [0.0, 3.41, 12.38], [1.71, 5.15, 13.41], [-1.58, 3.56, 15.31], [-0.18, 1.58, 16.39], [-6.42, 10.24, 29.49], [-5.92, 7.78, 29.24], [-4.76, 10.1, 29.02], [-7.68, 7.7, 27.47], [-6.52, 10.03, 27.07], [-6.05, 7.52, 26.76], [-5.55, 8.53, 25.29], [-4.38, 10.86, 24.93], [-6.68, 9.71, 24.58], [-6.16, 10.75, 23.13], [-5.7, 8.22, 22.76], [-4.54, 10.54, 22.42], [-7.49, 8.1, 20.97], [-6.33, 10.42, 20.62], [-5.88, 7.9, 20.21], [-5.42, 8.95, 18.68], [-7.74, 7.79, 18.47], [-6.57, 10.18, 18.11], [-3.66, 8.86, 29.49], [-3.15, 6.4, 29.24], [-2.0, 8.72, 29.02], [-4.92, 6.32, 27.47], [-3.76, 8.65, 27.07], [-3.29, 6.14, 26.76], [-2.78, 7.15, 25.29], [-5.07, 6.03, 24.93], [-3.92, 8.33, 24.58], [-3.4, 9.37, 23.13], [-2.94, 6.84, 22.75], [-5.23, 5.71, 22.39], [-4.73, 6.72, 20.91], [-3.57, 9.03, 20.6], [-3.1, 6.52, 20.19], [-2.56, 7.57, 18.71], [-4.89, 6.48, 18.33], [-3.72, 8.8, 18.27], [-0.89, 7.47, 29.49], [-0.39, 5.02, 29.24], [-2.69, 3.88, 29.02], [-2.16, 4.94, 27.47], [-1.0, 7.26, 27.07], [-0.53, 4.75, 26.76], [-0.02, 5.77, 25.29], [-2.31, 4.65, 24.93], [-1.16, 6.95, 24.58], [-4.09, 4.53, 23.13], [-0.18, 5.47, 22.77], [-2.47, 4.33, 22.41], [-1.96, 5.34, 20.94], [-0.8, 7.65, 20.56], [-0.32, 5.14, 20.24], [0.21, 6.14, 18.74], [-2.08, 5.02, 18.43], [-0.89, 7.36, 18.02], [-1.58, 2.64, 29.49], [2.37, 3.64, 29.24], [0.08, 2.5, 29.02], [0.6, 3.56, 27.47], [-1.69, 2.43, 27.07], [2.24, 3.37, 26.76], [-0.71, 0.93, 25.29], [0.46, 3.26, 24.93], [-1.85, 2.11, 24.58], [-1.33, 3.15, 23.13], [2.59, 4.09, 22.8], [0.3, 2.96, 22.43], [0.8, 3.97, 20.98], [-1.49, 2.82, 20.62], [2.44, 3.79, 20.32], [-0.47, 1.36, 18.84], [0.74, 3.65, 18.48], [-1.61, 2.46, 18.14], [1.18, 1.26, 29.49], [-8.68, 9.17, 29.24], [-7.52, 11.48, 29.02], [-6.99, 12.54, 27.47], [-9.29, 11.41, 27.07], [-8.81, 8.9, 26.76], [-8.31, 9.91, 25.29], [-7.14, 12.24, 24.93], [-9.44, 11.09, 24.58], [1.43, 1.77, 23.13], [-8.45, 9.61, 22.79], [-7.29, 11.93, 22.44], [-6.78, 12.95, 21.02], [1.27, 1.46, 20.66], [-8.6, 9.31, 20.31], [-8.11, 10.35, 18.86], [-6.89, 12.76, 18.63], [-9.17, 11.55, 18.24]], "relaxed_positions_A": [[-5.18, 8.63, 6.51], [-3.45, 10.35, 7.44], [-6.91, 8.63, 9.44], [-5.18, 6.9, 10.41], [-6.89, 6.94, 12.35], [-5.16, 8.68, 13.32], [-5.0, 10.45, 15.33], [-3.37, 8.56, 16.23], [-5.18, 12.08, 6.51], [-6.91, 10.35, 7.44], [-6.91, 12.08, 9.44], [-5.18, 10.36, 10.41], [-6.93, 10.37, 12.39], [-5.18, 12.07, 13.31], [-8.88, 10.14, 15.36], [-6.72, 8.78, 16.18], [-1.73, 5.17, 6.51], [0.0, 6.9, 7.44], [-3.45, 5.17, 9.44], [-1.73, 3.45, 10.41], [0.02, 6.9, 12.35], [-1.71, 5.17, 13.26], [-1.75, 6.91, 15.13], [0.02, 5.54, 16.35], [-1.73, 8.63, 6.51], [-3.45, 6.9, 7.44], [-3.45, 8.63, 9.44], [-1.73, 6.9, 10.41], [-3.44, 6.95, 12.34], [-5.15, 5.23, 13.27], [-5.18, 6.95, 15.29], [-3.48, 5.18, 15.96], [-8.64, 12.08, 6.51], [-6.91, 13.81, 7.44], [0.0, 1.72, 9.44], [-8.63, 10.36, 10.41], [3.41, 3.41, 12.4], [1.67, 1.67, 13.42], [1.5, 3.4, 15.45], [-7.17, 11.82, 16.19], [1.72, 5.17, 6.51], [0.0, 3.45, 7.44], [0.0, 5.17, 9.44], [1.73, 3.45, 10.41], [0.01, 3.41, 12.38], [1.71, 5.16, 13.41], [-1.58, 3.57, 15.32], [-0.2, 1.55, 16.44], [-6.41, 10.19, 29.56], [-5.91, 7.74, 29.32], [-4.75, 10.05, 29.09], [-7.67, 7.66, 27.54], [-6.51, 9.98, 27.15], [-6.04, 7.47, 26.84], [-5.54, 8.48, 25.37], [-4.37, 10.82, 25.01], [-6.67, 9.67, 24.66], [-6.15, 10.7, 23.2], [-5.68, 8.18, 22.84], [-4.52, 10.52, 22.5], [-7.46, 8.08, 21.05], [-6.3, 10.41, 20.7], [-5.86, 7.9, 20.29], [-5.41, 8.94, 18.76], [-7.71, 7.76, 18.56], [-6.55, 10.16, 18.18], [-3.65, 8.81, 29.56], [-3.14, 6.36, 29.32], [-1.99, 8.67, 29.09], [-4.91, 6.28, 27.54], [-3.75, 8.6, 27.15], [-3.28, 6.09, 26.84], [-2.77, 7.1, 25.37], [-5.06, 5.98, 25.01], [-3.91, 8.28, 24.66], [-3.39, 9.32, 23.2], [-2.92, 6.8, 22.82], [-5.21, 5.67, 22.47], [-4.71, 6.7, 20.98], [-3.55, 9.02, 20.67], [-3.08, 6.51, 20.25], [-2.54, 7.57, 18.76], [-4.87, 6.48, 18.42], [-3.71, 8.8, 18.34], [-0.88, 7.43, 29.56], [-0.38, 4.98, 29.32], [-2.68, 3.84, 29.09], [-2.15, 4.9, 27.54], [-0.99, 7.22, 27.15], [-0.52, 4.71, 26.84], [-0.01, 5.72, 25.37], [-2.3, 4.6, 25.01], [-1.15, 6.9, 24.66], [-4.08, 4.49, 23.2], [-0.16, 5.43, 22.83], [-2.45, 4.31, 22.48], [-1.94, 5.32, 21.0], [-0.77, 7.64, 20.61], [-0.29, 5.13, 20.3], [0.22, 6.13, 18.79], [-2.07, 5.0, 18.48], [-0.86, 7.38, 18.09], [-1.57, 2.59, 29.56], [2.38, 3.6, 29.32], [0.09, 2.46, 29.09], [0.61, 3.51, 27.54], [-1.68, 2.38, 27.15], [2.25, 3.33, 26.84], [-0.7, 0.89, 25.37], [0.47, 3.22, 25.01], [-1.84, 2.07, 24.66], [-1.32, 3.11, 23.2], [2.61, 4.06, 22.86], [0.32, 2.93, 22.5], [0.84, 3.95, 21.04], [-1.45, 2.82, 20.66], [2.49, 3.78, 20.37], [-0.4, 1.39, 18.88], [0.8, 3.66, 18.54], [-1.57, 2.46, 18.18], [1.19, 1.21, 29.56], [-8.67, 9.12, 29.32], [-7.51, 11.44, 29.09], [-6.98, 12.49, 27.54], [-9.28, 11.36, 27.15], [-8.8, 8.85, 26.84], [-8.3, 9.87, 25.37], [-7.13, 12.2, 25.01], [-9.43, 11.05, 24.66], [1.44, 1.73, 23.2], [-8.44, 9.57, 22.87], [-7.27, 11.9, 22.51], [-6.76, 12.93, 21.09], [1.32, 1.46, 20.72], [-8.57, 9.3, 20.39], [-8.06, 10.36, 18.95], [-6.8, 12.79, 18.66], [-9.09, 11.57, 18.25]], "largest_force_eV_per_A": 0.065}, "notes_on_the_results": {"warnings": ["Alone, the slab of NbAs has rearranged, moving an atom of Nb by 2.1 Å. Its bare levels are that slab's, and the work is measured against it.", "The new slab is one more start, and not a search of the face's reconstructions, and the second joined cell is one more placing. A lower joined cell would have a higher work, and could have another line-up and dipole. The comparison with measurements had each search's own bare slabs and joined cell, so it doesn't test a work that is found this way."]}, "run_times": ["structure search with the learned potential PET-MAD and D3 (138 atoms): 233 s on 16 vCPUs (AMD EPYC).", "r²SCAN+rVV10 relaxation of a slab in our DFT code, 3 runs (48 to 138 atoms): 94 to 352 s each on 16 vCPUs (AMD EPYC).", "r²SCAN+rVV10 single point of a slab in our DFT code, 3 runs (48 to 138 atoms): 61 to 248 s each on 16 vCPUs (AMD EPYC).", "r²SCAN+rVV10 single point of a slab in our DFT code, 2 runs (138 atoms): 118 to 155 s each on 16 vCPUs (AMD EPYC, Intel Xeon).", "r²SCAN+rVV10 single point of a slab in our DFT code, 3 runs (48 to 90 atoms): 45 to 46 s each on 8 vCPUs (AMD EPYC).", "r²SCAN+rVV10 relaxation of a slab in our DFT code (48 atoms): 85 s on 8 vCPUs (AMD EPYC).", "search of a film's placings with the learned potential PET-MAD and D3 (138 atoms): 51 s on 16 vCPUs (Intel Xeon).", "r²SCAN+rVV10 relaxation of a slab in our DFT code (138 atoms): 551 s on 16 vCPUs (Intel Xeon)."]}